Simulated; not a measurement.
{"formula": "RhCuGa6", "space_group": "Cmmm", "property": "plasma frequency and Fermi velocity", "method": {"name": "r²SCAN", "program": "The DFT code and BoltzTraP2 26.3.1", "known_error": "In our tests on 28 metals, its plasma frequencies missed the measured ones by 13% in the median and were mostly too high, most of all in the magnets Fe and FeSn, at 1.7 and 2.6 times the measured."}, "notes": ["BoltzTraP2 interpolated the bands from 1177 irreducible k-points. The sums over the Fermi surface are at 300 K, without spin–orbit coupling. The plasma frequency is Drude's, unscreened. All electrons are taken to have one mean free path λ, which isn't calculated. Correlations that make electrons heavier are left out."], "values": {"plasma_frequency_eV": 6.16, "rms_fermi_velocity_1e5_m_per_s": 8.01, "resistivity_times_mean_free_path_1e-16_ohm_m2": 11.0, "lowest_plasma_frequency_eV": 4.87, "highest_plasma_frequency_eV": 7.07, "resistivity_times_mean_free_path_along_best_axis_1e-16_ohm_m2": 8.89, "resistivity_times_mean_free_path_along_worst_axis_1e-16_ohm_m2": 16.6}, "structure": {"cell": {"a": 4.175, "b": 11.921, "c": 5.451}, "sites": [["Rh", "2a", 0, 0, 0], ["Cu", "2d", 0, 0, 0.5], ["Ga", "4l", 0, 0.5, 0.2518], ["Ga", "8n", 0, 0.1856, 0.249]], "relaxed_in": "r²SCAN", "starting_structure": "a calculated one from the Alexandria database"}, "ground_state": {"method": "r²SCAN", "program": "dft", "energy_above_hull_meV_per_atom": 67, "magnetic_order": "none"}, "notes_on_the_results": {"notes": ["The plasma frequency is 7.07 eV along a, 6.34 along c and 4.87 along b, with a root mean square of 6.16. On their own k-mesh, these sums have 0.38 states per eV and atom at the Fermi level.", "The resistivity times λ is 8.89 × 10⁻¹⁶ Ω m² along a, 10.1 along c and 16.6 along b, with a harmonic mean of 11.0.", "The remaining notes are on the crystal's structure and ground state.", "The crystal's relaxation began in space group C2/m with 8 atoms in the primitive cell, and ended within 0.03 Å of the higher symmetry of space group Cmmm."]}, "run_times": {"this_property": ["r²SCAN single point with band energies, 5 runs (8 atoms, 320 k-points): from 8 s (bands at 177 k-points) to 25 s (bands at 1,177 k-points) on 16 vCPUs, summing to 84 s.", "BoltzTraP2, band interpolation and Boltzmann transport, 3 runs (8 atoms, 6 bands): from 15 s (438 irreducible k-points) to 35 s (1,177 irreducible k-points) on 4 vCPUs (Intel Xeon), summing to 66 s.", "Together these used 27 vCPU-minutes."]}}